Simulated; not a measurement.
{"property": "binding energies and charge levels of a defect pair", "host": "cubic BN", "formula": "BN", "space_group": "F-43m", "defect": "Si on a site of B next to an interstitial H", "symbol": "Si_B–H_i", "method": "The defects' values and the gaps are calculated by DFT, and not measured. The main ones are the hybrid HSE06's, with PBE0's and r²SCAN's beside them where those were obtained. The program is the DFT code, a plane-wave PAW code, at 420 eV, with one mean-value k-point in each supercell. In every functional the cell is held at r²SCAN's lattice, and the host's sites and the distances between them are r²SCAN's. At each charge r²SCAN relaxed many starts in the small cell (sites, bonds made or broken, spins and random moves), and the best of those in the main cell. HSE06 then relaxed the best few at the charges that might be stable, with further starts where a carrier might settle on one atom. PBE0, whose gap is wider, relaxed HSE06's lowest states again. Charged cells have Kumagai and Oba's correction (Phys. Rev. B 89, 195205), by our own code, with the static permittivity. Band edges are the perfect crystal's in the same functional, a hybrid's from a coarse mesh plus r²SCAN's change to a fine one, and they aren't shifted to the measured gap. As a check of the size, r²SCAN's lowest structures were relaxed again in the large cell. There is no spin–orbit coupling, dispersion term or vibrational energy. Each run's spin is collinear and fixed. Open shells with no net spin were tried only on dangling bonds in a covalent crystal, or where some moments had turned over by themselves. Holes on separate anions were mostly tried only with parallel spins, so their net spin is undecided.", "known_error": "Against 60 measured levels of pairs, most of them in Si and none a deep one in an oxide, this method's HSE06 missed by 0.09 eV on average and by at most 0.42, so close levels or spins may be in the wrong order, and 14 of the 60 came out metastable or at or beyond a band's edge. Against 18 measured binding energies HSE06 missed by 0.21 eV on average and by at most 0.74, nearly always binding too strongly. Other functionals' values weren't checked against measurements. Levels in wide-gap oxides and nitrides are probably less sure, since they move with the share of exact exchange. The large cell moved about 95% of r²SCAN's levels and bindings by 0.09 eV or less, though it tends to move a layered host's further. Searching 61 defects again, with three times the random moves, found a lower state in HSE06 for 5 of them, by 0.2 to 0.5 eV, and at 7 of 183 stable charges.", "definitions": "The two parts are nearest neighbours of their kinds of site, and an interstitial lies beside its partner or on an atom beside it. A binding energy is the separate parts' energy less the pair's, so it's positive where they attract. At a fixed charge the parts share it in the cheapest way that their counted states allow, which may leave a hole (h⁺) or an electron (e⁻) to the crystal. At a given Fermi level each has its own stable charge, and electrons come and go at that level. A neutral defect is the lowest of its neutral state and its charged ones with their carriers given to the crystal, at the band's edge or self-trapped. Each charge has the lowest sites, shape and spin that were found for it, so a level may join states on unlike sites. Levels are thermodynamic. Stable charges, structures and unlabelled values are HSE06's. A level at or just beyond an edge is of a localised state, and may lie inside the real gap, above all where HSE06's is too narrow. Another functional's values are for the same charges, from its own valence band, and may lie outside its own gap. They're left out where no such state was obtained in it, or its lowest isn't counted. A state isn't counted if a carrier has over 30% of its weight spread on the far half of the atoms, so shallow, hydrogen-like levels are missing, and such a donor or acceptor shows as charged across the gap. Nor is one in which the host breaks down at an extreme charge, by joining its anions with more holes than the parts bring or by further atoms leaving their sites, though most that have a milder charge's shape do count, as do most pairs with v_O at +2. Such states weren't searched in full. A state's energy is its cell's less the perfect cell's, with its electrons exchanged at the valence band's top and no reservoir for its atoms. Its nearest atoms are in Å from its middle. An atom's moment is the spin in its share of the cell, which can be a neighbour's dangling bond's. A small v is a vacancy.", "notes_with_values_in_HSE06_unless_they_name_another_method": [], "band_gap_eV": {"HSE06": 5.79, "PBE0": 6.56, "r2SCAN": 5.0}, "binding_energies": {"at_fixed_charge": [{"reaction": "Si_B(+1) + H_i(+1) → Si_B–H_i(+2)", "binding_eV": {"HSE06": -0.68, "PBE0": -0.68, "r2SCAN": -0.66, "r2SCAN_in_the_large_cell": -0.65}}, {"reaction": "Si_B(+1) + H_i(-1) → Si_B–H_i(0)", "binding_eV": {"HSE06": 2.26, "PBE0": 2.26, "r2SCAN": 2.22, "r2SCAN_in_the_large_cell": 2.24}}], "by_fermi_level_in_HSE06": [{"fermi_level": "the valence band's top", "reaction": "Si_B(+1) + H_i(+1) → Si_B–H_i(+2)", "binding_eV": {"HSE06": -0.68}}, {"fermi_level": "mid-gap", "reaction": "Si_B(+1) + H_i(+1) + 2 e⁻ → Si_B–H_i(0)", "binding_eV": {"HSE06": 0.16}}, {"fermi_level": "the conduction band's bottom", "reaction": "Si_B(-1) + H_i(-1) → Si_B–H_i(0) + 2 e⁻", "binding_eV": {"HSE06": 2.13}}], "between_neutral_defects_in_HSE06": {"binding_eV": {"HSE06": 4.05}, "with_their_carriers_in_the_crystal": []}}, "stable_charges_in_HSE06": [2, 0], "charge_transition_levels": [{"transition": "(+2/0)", "above_valence_band_eV": {"HSE06": 2.48, "PBE0": 2.86, "r2SCAN": 1.89, "r2SCAN_in_the_large_cell": 1.9}, "below_conduction_band_in_HSE06_eV": 3.32}], "levels_of_metastable_charges_between": [{"transition": "(+2/+1)", "above_valence_band_eV": {"HSE06": 3.01, "r2SCAN": 2.41}, "below_conduction_band_in_HSE06_eV": 2.78}, {"transition": "(+1/0)", "above_valence_band_eV": {"HSE06": 1.94, "r2SCAN": 1.38}, "below_conduction_band_in_HSE06_eV": 3.85}], "parts_alone": {"Si_B": {"stable_charges_in_HSE06": [1, -1], "charge_transition_levels": [{"transition": "(+1/-1)", "above_valence_band_eV": {"HSE06": 5.73, "PBE0": 6.11, "r2SCAN": 5.1, "r2SCAN_in_the_large_cell": 5.09}, "below_conduction_band_in_HSE06_eV": 0.06}], "levels_of_metastable_charges_between": [{"transition": "(+1/0)", "above_valence_band_eV": {"HSE06": 5.76, "PBE0": 6.21, "r2SCAN": 5.07}, "below_conduction_band_in_HSE06_eV": 0.03}, {"transition": "(0/-1)", "above_valence_band_eV": {"HSE06": 5.7, "PBE0": 6.01, "r2SCAN": 5.12}, "below_conduction_band_in_HSE06_eV": 0.09}]}, "H_i": {"stable_charges_in_HSE06": [1, 0, -1], "charge_transition_levels": [{"transition": "(+1/0)", "above_valence_band_eV": {"HSE06": 3.92, "PBE0": 4.31, "r2SCAN": 3.25, "r2SCAN_in_the_large_cell": 3.24}, "below_conduction_band_in_HSE06_eV": 1.87}, {"transition": "(0/-1)", "above_valence_band_eV": {"HSE06": 3.96, "PBE0": 4.35, "r2SCAN": 3.43, "r2SCAN_in_the_large_cell": 3.45}, "below_conduction_band_in_HSE06_eV": 1.83}]}}, "states": [{"method": "HSE06", "charge": 2, "stable_for_fermi_levels_eV": [0.0, 2.48], "net_spin_μB": 0, "structure": "One Si lies on a 4-fold site of B, with 4 N at 1.68 to 1.71 Å. One H lies between the sites, with 1 N at 0.99 Å. Those two atoms are 2.47 Å apart. Of the host's other atoms, these have drawn apart: B–N from 1.56 to 2.30 Å.", "energy_eV": {"HSE06": -494.165}, "of_which_Kumagai_Oba_correction_eV": 1.21, "nearest_atoms": ["Si 0.52 -0.17 -1.11", "H -0.52 0.17 1.11", "N -0.23 0.86 1.75", "B -1.64 -0.44 0.48", "N -0.46 0.79 -2.07", "N 1.48 -1.15 -2.07", "N 1.48 0.80 -0.11", "N -0.50 -1.16 -0.15", "B 0.59 -0.16 2.59", "B 0.58 1.73 0.76"], "next_state_found": {"method": "HSE06", "higher_by_eV": {"HSE06": 0.07}, "net_spin_μB": 0, "structure": "One Si lies on a 4-fold site of B, with 4 N at 1.68 to 1.70 Å. One H lies between the sites, with 1 N at 1.01 Å. Those two atoms are 2.51 Å apart. Of the host's other atoms, these have drawn apart: N–B from 1.56 to 2.15 Å."}}, {"method": "HSE06", "charge": 1, "stable_for_fermi_levels_eV": null, "net_spin_μB": 1, "structure": "One Si lies on a 4-fold site of B, with 1 H at 1.63 Å and 4 N at 1.70 to 1.71 Å. One H lies between the sites, with 3 B at 1.60 Å, 1 Si at 1.63 Å and 3 N at 1.78 to 1.79 Å. Those two atoms are 1.63 Å apart. Its largest moments, in μB, are 0.47 on H.", "energy_eV": {"HSE06": -491.156}, "of_which_Kumagai_Oba_correction_eV": 0.355}, {"method": "HSE06", "charge": 0, "stable_for_fermi_levels_eV": [2.48, 5.79], "net_spin_μB": 0, "structure": "One Si lies on a 4-fold site of B, with 1 H at 1.41 Å and 4 N at 1.72 to 1.77 Å. One H lies between the sites, with 1 Si at 1.41 Å, 3 B at 1.58 to 1.59 Å and 3 N at 1.86 Å. Those two atoms are 1.41 Å apart.", "energy_eV": {"HSE06": -489.213}, "of_which_Kumagai_Oba_correction_eV": 0, "nearest_atoms": ["Si 0.41 0.41 0.41", "H -0.41 -0.41 -0.41", "B 0.49 -1.33 -1.33", "B -1.33 -1.33 0.49", "B -1.33 0.50 -1.33", "N 1.56 -0.49 -0.49", "N -0.49 1.56 -0.49", "N -0.49 -0.49 1.56", "N 1.43 1.43 1.43", "N -0.41 -0.41 -2.27", "N -0.41 -2.27 -0.41", "N -2.27 -0.41 -0.41"]}, {"method": "HSE06", "charge": -2, "stable_for_fermi_levels_eV": null, "net_spin_μB": 0, "structure": "One Si lies on a 4-fold site of B, with 1 H at 1.44 Å, 4 N at 1.72 to 1.79 Å and 2 B at 2.08 to 2.14 Å. One H lies between the sites, with 1 Si at 1.44 Å and 3 B at 1.51 to 1.65 Å. Those two atoms are 1.44 Å apart. Of the host's other atoms, these have drawn together: B–B from 2.55 to 1.73 Å. Of the host's other atoms, these have drawn apart: N–B from 1.56 to 2.21 Å and N–B from 1.56 to 2.19 Å.", "energy_eV": {"HSE06": -476.312}, "of_which_Kumagai_Oba_correction_eV": 0.752}], "search": {"charges_tried": [-2, -1, 0, 1, 2, 3, 4], "r2SCAN_relaxations_in_the_small_cell": 346, "r2SCAN_relaxations_in_the_main_cell": 26, "HSE06_relaxations": 9}, "host_crystal": {"lattice": "relaxed in r²SCAN", "primitive_cell_Å": ["1.8048 -1.8048 0.0000", "-1.8048 0.0000 -1.8048", "1.8048 1.8048 0.0000"], "atoms_Å": ["B 0.0000 0.0000 0.0000", "N 0.9024 -0.9024 -0.9024"], "static_permittivity_in_r2SCAN_xx_yy_zz": [6.9, 6.9, 6.9], "supercells": {"small": {"atoms": 96, "nearest_image_Å": 8.8}, "main": {"atoms": 216, "nearest_image_Å": 10.8, "matrix": [[-3, 0, 3], [-3, 0, -3], [-3, -6, -3]], "k_point": [0.23, -0.23, -0.25]}, "large": {"atoms": 512, "nearest_image_Å": 14.4}}}, "run_times": ["search of many r²SCAN relaxations, four at a time, in the small cell, 11 runs (96 to 97 atoms): 246 to 755 s each on 16 vCPUs (AMD EPYC).", "r²SCAN relaxation, in the main cell, 27 runs: 24 to 111 s each on 8 vCPUs (AMD EPYC, Intel Xeon).", "HSE06 band edges, in the primitive cell (2 atoms): 5 s on 32 vCPUs (AMD EPYC).", "r²SCAN band edges, in the primitive cell, 2 runs (2 atoms): 6 to 28 s each on 32 vCPUs (AMD EPYC).", "HSE06 relaxation, in the main cell, 10 runs: 4 to 8 s each on one H100.", "r²SCAN relaxation, in the large cell, 3 runs: 4 to 7 s each on one H100.", "PBE0 relaxation, in the main cell, 3 runs: 4 to 5 s each on one H100.", "PBE0 band edges, in the primitive cell (2 atoms): 5 s on 32 vCPUs (AMD EPYC)."]}